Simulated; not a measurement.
{"formula": "Ni4IrPt4", "space_group": "I4/mmm", "property": "relaxed structure and formation energy", "method": {"name": "r²SCAN", "program": "dft", "known_error": "On magnetic metals in our tests, it missed measured formation enthalpies by 0.08 eV per atom and volumes by 2% on average. Its competing phases and elements may have used any of our builds. Put on one zero, their energies agreed within 0.13 meV per atom in nine of ten, but about one magnetic run in fifty ended in another state."}, "notes": ["A learned potential took the relaxation's first steps, and DFT finished it. No distortion of lower symmetry was looked for, except any that an order of spins or orbitals brings, so the crystal may be unstable against one.", "The values with spin–orbit coupling rest on a further run, with no atom moved and the spins started along c. All the others leave it out.", "The hull is built from a list of measured and predicted phases of these elements, in the same method. Most of those were relaxed by a learned potential and then loosely by DFT, which in a few left the potential's cell as it was.", "In our tests the cohesive energies of 22 transition metals missed by 0.4 eV per atom on average, and a compound carries its elements' errors in proportion.", "The states at the Fermi level are averaged over about 0.1 eV.", "The formation energy is relative to ferromagnetic fcc Ni, fcc Ir and fcc Pt.", "Our list of phases has no other structure of this formula, so none was compared.", "The magnetic orders were compared without spin–orbit coupling, which is strong on Ir, and can change which is lowest.", "r²SCAN can give a metal moments that are too large, or that the real one lacks, and can choose the wrong order."], "values": {"formation_energy_eV_per_atom": -0.057, "energy_above_hull_meV_per_atom": 60, "cohesive_energy_eV_per_atom": 5.44, "band_gap_eV": 0.0, "states_at_fermi_level_per_eV_per_atom": 0.9, "unenhanced_sommerfeld_coefficient_mJ_per_K2_per_mol_of_atoms": 2.12, "density_g_per_cm3": 16.69, "volume_Å3_per_atom": 13.34, "magnetic_order": "ferromagnetic", "kind_of_order_is_decided_in_this_method": true, "net_moment_μB_per_formula_unit": 6.24, "formation_energy_with_spin_orbit_eV_per_atom": -0.055, "band_gap_with_spin_orbit_eV": 0.0, "states_at_fermi_level_with_spin_orbit_per_eV_per_atom": 0.96, "dimensions_of_bonding": 3, "is_polar": false, "nearest_neighbours_Å": {"Ir–Pt": 2.61, "Ni–Ni": 2.61}, "neighbours": {"Ni": "4 Ni (2 at 2.61 and 2 at 2.73 Å), 2 Ir at 2.62 Å and 6 Pt (4 at 2.62 and 2 at 2.72 Å) [cuboctahedron]", "Ir": "4 Pt at 2.61 Å and 8 Ni at 2.62 Å [cuboctahedron]", "Pt": "1 Ir at 2.61 Å, 6 Ni (4 at 2.62 and 2 at 2.72 Å) and 5 Pt (4 at 2.73 and 1 at 2.82 Å) [cuboctahedron]"}, "shortest_distances_of_other_pairs_Å": {"Ir–Ir": 3.72}, "lowest_mixture_of_other_formulas": [{"formula": "NiPt", "space_group": "P4/mmm", "share_of_atoms": 0.889, "formation_energy_eV_per_atom": -0.132, "structure_is_from": "the Materials Project"}, {"formula": "Ir", "share_of_atoms": 0.111}], "energy_above_that_mixture_meV_per_atom": 60}, "structure": {"cell": {"a": 8.036, "c": 3.719}, "sites": [["Ni", "8h", 0.3379, 0.3379, 0], ["Ir", "2a", 0, 0, 0], ["Pt", "8i", 0.3243, 0, 0]], "relaxed_in": "r²SCAN", "before_relaxation": {"source": "a calculated one from the Alexandria database", "space_group": "I4/mmm", "cell": {"a": 8.101, "c": 3.751}, "sites": [["Ni", "8h", 0.3378, 0.3378, 0], ["Ir", "2a", 0, 0, 0], ["Pt", "8i", 0.3244, 0, 0]]}}, "run_times": {"relaxation_and_ground_state": ["The learned potential PET-OMat, first guess at the structure, which DFT may not use (9 atoms): 15 s on 4 vCPUs (AMD EPYC).", "r²SCAN single point, 12 runs: from 9 s (9 atoms, 320 k-points, light settings) to 29 s (9 atoms, 320 k-points, spin-polarised, light settings) on 4 vCPUs, summing to 3.6 min.", "r²SCAN single point, 4 runs (spin-polarised): from 13 s (9 atoms, 1,080 k-points) to 46 s (36 atoms, 96 k-points, light settings) on 16 vCPUs (AMD EPYC), summing to 1.8 min.", "r²SCAN relaxation, 3 runs (spin-polarised): from 12 s (9 atoms, 320 k-points, 5 steps) to 21 s (9 atoms, 1,029 k-points, 4 steps) on 16 vCPUs (AMD EPYC), summing to 50 s.", "r²SCAN single point with band energies (9 atoms, 1,080 k-points, bands at 229 k-points, spin-polarised): 27 s on 16 vCPUs (AMD EPYC).", "r²SCAN single point with density of states (9 atoms, 192 k-points, 1,536-point k-mesh for the density of states, spin-polarised): 12 s on 16 vCPUs (AMD EPYC).", "r²SCAN+SOC single point with density of states (9 atoms, 192 k-points, 1,536-point k-mesh for the density of states): 33 s on 16 vCPUs (AMD EPYC).", "Together these used 77 vCPU-minutes."]}}